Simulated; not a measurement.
{"formula": "LaAg2Sn2", "space_group": "C2/m", "property": "plasma frequency and Fermi velocity", "method": {"name": "r²SCAN", "program": "The DFT code and BoltzTraP2 26.3.1", "known_error": "In our tests on 28 metals, its plasma frequencies missed the measured ones by 13% in the median and were mostly too high, most of all in the magnets Fe and FeSn, at 1.7 and 2.6 times the measured."}, "notes": ["BoltzTraP2 interpolated the bands from 614 irreducible k-points. The sums over the Fermi surface are at 300 K, without spin–orbit coupling. The plasma frequency is Drude's, unscreened. All electrons are taken to have one mean free path λ, which isn't calculated. Correlations that make electrons heavier are left out."], "caution": "The crystal's structure or ground state is in some doubt; see the notes after the results.", "values": {"plasma_frequency_eV": 3.65, "rms_fermi_velocity_1e5_m_per_s": 6.46, "resistivity_times_mean_free_path_1e-16_ohm_m2": 25.2, "lowest_plasma_frequency_eV": 2.89, "highest_plasma_frequency_eV": 4.09, "resistivity_times_mean_free_path_along_best_axis_1e-16_ohm_m2": 20.4, "resistivity_times_mean_free_path_along_worst_axis_1e-16_ohm_m2": 37.3}, "structure": {"cell": {"a": 11.775, "b": 4.706, "c": 9.645, "beta": 113.03}, "sites": [["La", "4i", 0.1909, 0, 0.1843], ["Ag", "4i", 0.0712, 0, 0.7626], ["Ag", "4i", 0.438, 0, 0.6082], ["Sn", "4i", 0.1693, 0, 0.5411], ["Sn", "4i", 0.4222, 0, 0.078]], "relaxed_in": "r²SCAN", "starting_structure": "a calculated one from the Alexandria database"}, "ground_state": {"method": "r²SCAN", "program": "dft", "energy_above_hull_meV_per_atom": 32, "magnetic_order": "none"}, "notes_on_the_results": {"notes": ["The plasma frequency is 4.09 eV along b, 3.87 at 2° from a and 2.89 at 2° from the normal to the ab plane, with a root mean square of 3.65. On their own k-mesh, these sums have 0.30 states per eV and atom at the Fermi level.", "The resistivity times λ is 20.4 × 10⁻¹⁶ Ω m² along b, 23.0 at 4° from a and 37.3 at 4° from the normal to the ab plane, with a harmonic mean of 25.2.", "The remaining notes are on the crystal's structure and ground state.", "Another structure of this formula, one built by analogy with a form of LaAg₂Ge₂, in space group I4/mmm, lies 32 meV per atom below the crystal."]}, "run_times": {"this_property": ["r²SCAN single point with band energies, 5 runs (10 atoms, 240 k-points): from 7 s (bands at 85 k-points) to 48 s (bands at 614 k-points) on 16 vCPUs, summing to 2.4 min.", "BoltzTraP2, band interpolation and Boltzmann transport, 3 runs (10 atoms, 5 bands): from 4 s (85 irreducible k-points) to 5 s (614 irreducible k-points) on 4 vCPUs (AMD EPYC), summing to 14 s.", "Together these used 40 vCPU-minutes."]}}